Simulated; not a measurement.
{"formula": "SrTiGeO5", "space_group": "P2_1/c", "property": "effective masses", "method": {"name": "r²SCAN without spin–orbit coupling or phonons, as the bare bands' conductivity masses, averaged over each edge's carriers at 300 K", "program": "The DFT code and BoltzTraP2 26.3.1"}, "notes": ["A carrier's mass is the harmonic mean over directions.", "The distance to the next band is the least at one k-point, among the states within 0.1 eV of the edge.", "Coordinates of k are in the reciprocal axes of the conventional cell.", "The remaining notes are on the crystal's structure and ground state.", "In a wide-gap oxide of Ti, V, Nb, Ta, Mo or W, the gap in r²SCAN is typically 0 to 15% below the measured edge of absorption, by our tests."], "caution": "Some of these results are doubtful; see the notes after them.", "values": {"electron_mass_mₑ": 1.6, "electron_masses_by_direction_mₑ": {"at 3° from c": 0.95, "along b": 2.1, "at 3° from the normal to the bc plane": 3.3}, "electron_density_of_states_mass_mₑ": 1.6, "effective_density_of_conduction_states_at_300_K_per_cm3": 5.1e+19, "conduction_bottom_at": "Γ", "distance_to_the_next_conduction_band_eV": 0.12, "hole_mass_mₑ": 3.4, "hole_masses_by_direction_mₑ": {"at 13° from the normal to the bc plane": 1.8, "at 13° from c": 4.0, "along b": 12}, "hole_density_of_states_mass_mₑ": 7.0, "effective_density_of_valence_states_at_300_K_per_cm3": 4.7e+20, "valence_top_at": "near k = (0.36, 0.03, −0.25)", "distance_to_the_next_valence_band_eV": 0.0}, "structure": {"cell": {"a": 6.801, "b": 9.08, "c": 7.228, "beta": 113.48}, "sites": [["Sr", "4e", 0.2528, 0.0792, 0.2453], ["Ti", "4e", 0.2491, 0.7477, 0.988], ["Ge", "4e", 0.2489, 0.0635, 0.7482], ["O", "4e", 0.0546, 0.1842, 0.5843], ["O", "4e", 0.15, 0.5457, 0.393], ["O", "4e", 0.2515, 0.6911, 0.7504], ["O", "4e", 0.3461, 0.5439, 0.1008], ["O", "4e", 0.4438, 0.1819, 0.9162]], "relaxed_in": "r²SCAN", "starting_structure": "a calculated one from the Materials Project"}, "ground_state": {"method": "r²SCAN", "program": "dft", "energy_above_hull_meV_per_atom": 0, "magnetic_order": "none"}, "notes_on_the_results": {"on_the_method": {"known_error": "We have no test on bands as narrow as its holes', whose masses depend strongly on the functional, and whose real carriers often hop as small polarons, while in our tests the electrons' masses of 12 semiconductors were 8% off HSE06's."}}, "run_times": {"this_property": ["r²SCAN single point with band energies, 5 runs (32 atoms, 24 k-points): from 19 s (bands at 50 k-points) to 68 s (bands at 320 k-points) on 16 vCPUs (AMD EPYC), summing to 4.2 min.", "r²SCAN single point with band energies (32 atoms, 24 k-points, bands at 1 k-point): 18 s on 4 vCPUs (AMD EPYC).", "BoltzTraP2, band interpolation and Boltzmann transport (32 atoms, 15 bands, 543 irreducible k-points): 8 s on 4 vCPUs (AMD EPYC).", "Together these used 68 vCPU-minutes."]}}